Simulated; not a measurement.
{"formula": "Hg2Cd3SeS4", "space_group": "I-4m2", "property": "electronic permittivity and Born charges", "method": {"name": "HSE06 perturbation theory, with the ions held, on the structure from r²SCAN+rVV10", "program": "dft", "known_error": "In our tests of HSE06 on 19 crystals without moments, the electronic permittivity was typically 2% from the measured one, and at worst 35% too low."}, "notes": ["The structure's stability wasn't tested in HSE06.", "The values leave out spin–orbit coupling."], "caution": "Some of these results are doubtful; see the notes after them.", "values": {"electronic_permittivity": null, "refractive_index": null, "principal_refractive_indices": null, "birefringence": null, "reflectance_below_the_gap": null, "electronic_polarisability_Å3_per_formula_unit": null, "electronic_permittivity_tensor": null, "born_charges_e": null}, "structure": {"cell": {"a": 4.187, "c": 29.554}, "sites": [["Hg", "4e", 0, 0, 0.1953], ["Cd", "2a", 0, 0, 0], ["Cd", "4e", 0, 0, 0.4029], ["Se", "2c", 0, 0.5, 0.25], ["S", "4f", 0, 0.5, 0.0485], ["S", "4f", 0, 0.5, 0.6455]], "relaxed_in": "r²SCAN+rVV10", "starting_structure": "a calculated one, made by putting other elements into a structure from the Materials Project or the Crystallography Open Database and relaxing it with the learned potential PET-OMat"}, "ground_state": {"method": "r²SCAN+rVV10", "program": "dft", "energy_above_hull_meV_per_atom": 20, "magnetic_order": "none"}, "notes_on_the_results": {"notes": ["The numbers that follow are only as calculated, and are too unsure to count as results. The response to a field didn't converge with the k-points of our usual mesh, and no finer one was run.", "Electronic permittivity ε∞, with the ions held: 6.46 in the plane of a and b and 6.09 along c, with a mean of 6.34. Well below the gap and above the vibrations, the mean gives a refractive index of 2.517, and the birefringence is 0.073, with the lower index for a field along c.", "Born charges in e, as means over directions: Hg +2.65 (principal values +2.26, +2.77 and +2.91), Cd1 +2.33, Cd2 +2.30, Se −2.37 (principal values −2.54, −2.54 and −2.03), S1 −2.37, S2 −2.56 (principal values −2.87, −2.42 and −2.37).", "Where the gap without exact exchange is narrow or closed, as it is here, HSE06's electronic permittivity can be far off.", "The remaining notes are on the crystal's structure and ground state.", "In r²SCAN+rVV10, a gap as narrow as this crystal's is often half the real one, or less."]}, "run_times": {"this_property": ["HSE06 single point (10 atoms, 49 k-points): 60 s on 16 vCPUs (AMD EPYC).", "HSE06 DFPT permittivity and Born charges with their ground state (10 atoms, 49 k-points): 32 min on 16 vCPUs (Intel Xeon).", "Together these used 8.9 vCPU-hours."]}}